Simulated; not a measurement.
{"formula": "C11H12OS2", "space_group": "P-1", "property": "refractive index and optical absorption", "method": {"name": "r²SCAN+rVV10 by independent particles, moved to HSE06's gap, without excitons, local fields, phonons or spin–orbit coupling", "program": "dft", "known_error": "In our tests on three crystals of molecules or rare-gas atoms the refractive index was 6 to 9% too high, partly because their relaxed cells are denser than the measured ones."}, "notes": ["Local fields, which are strong in a molecule or a molecular ion, would lower the index most along its bonds, and can halve the birefringence, though they hardly changed a carbonate's.", "The onsets rest on HSE06's gap, which is too narrow in such crystals, and leave out excitons, which lower a real edge and so take back much of that error, or reverse it. In our two tests, that gap lay 0.3 and 0.4 eV above the measured edge of absorption.", "Coordinates of k are in the reciprocal axes of the conventional cell.", "The remaining notes are on the crystal's structure and ground state.", "In a crystal of molecules, the gap in r²SCAN+rVV10 was typically 35 to 45% narrower than by G₀W₀ in our tests."], "structure": {"cell": {"a": 6.447, "b": 8.16, "c": 10.342, "alpha": 68.89, "beta": 87.64, "gamma": 79.12}, "sites": [["C", "2i", 0.0356, 0.1679, 0.1273], ["C", "2i", 0.1973, 0.6885, 0.2933], ["C", "2i", 0.2167, 0.3194, 0.2793], ["C", "2i", 0.2318, 0.5219, 0.4148], ["C", "2i", 0.2479, 0.3484, 0.4118], ["C", "2i", 0.2426, 0.1421, 0.0544], ["C", "2i", 0.253, 0.5439, 0.5413], ["C", "2i", 0.2937, 0.2027, 0.5352], ["C", "2i", 0.294, 0.3978, 0.6639], ["C", "2i", 0.3171, 0.2269, 0.66], ["C", "2i", 0.3783, 0.281, 0.041], ["H", "2i", 0.0607, 0.7009, 0.9284], ["H", "2i", 0.0563, 0.9322, 0.8714], ["H", "2i", 0.1294, 0.4416, 0.2032], ["H", "2i", 0.1873, 0.8087, 0.3213], ["H", "2i", 0.2005, 0.1527, 0.9497], ["H", "2i", 0.2383, 0.6782, 0.5424], ["H", "2i", 0.3101, 0.068, 0.5349], ["H", "2i", 0.3122, 0.4186, 0.7603], ["H", "2i", 0.2913, 0.4165, 0.9856], ["H", "2i", 0.3323, 0.0073, 0.1067], ["H", "2i", 0.3547, 0.1094, 0.7535], ["H", "2i", 0.4798, 0.7383, 0.0173], ["O", "2i", 0.1832, 0.7046, 0.1718], ["S", "2i", 0.0649, 0.1433, 0.3075], ["S", "2i", 0.4743, 0.2759, 0.2054]], "relaxed_in": "r²SCAN+rVV10", "starting_structure": "a measured one from the Crystallography Open Database"}, "values": {"refractive_index_at_long_wavelengths": 1.84, "electronic_permittivity": 3.37, "refractive_index_at_589_nm": 1.88, "refractive_index_at_589_nm_by_polarisation": {"nearly perpendicular to the bc plane": 1.72, "at 7° from b": 1.9, "nearly perpendicular to the ab plane": 2.03}, "birefringence_at_long_wavelengths": 0.27, "birefringence_at_589_nm": 0.305, "abbe_number": 22, "onset_of_direct_absorption_at_1_per_μm_eV": 3.54, "onset_above_band_gap_eV": 0.42, "onset_of_direct_absorption_at_10_per_μm_eV": 4.62, "direct_absorption_at_589_nm_per_μm": 0, "efficiency_of_an_ideal_solar_cell_0.5_μm_thick_by_direct_absorption_percent": 1.5}, "ground_state": {"method": "r²SCAN+rVV10", "program": "dft", "energy_above_hull_meV_per_atom": 158, "magnetic_order": "none"}, "notes_on_the_results": {"notes": ["Every transition is moved up by 0.98 eV, which makes the least direct gap 3.18 eV, as in HSE06. The band gap in HSE06 is 3.12 eV, and without phonons nothing is absorbed between the two.", "The transition across r²SCAN+rVV10's least direct gap, at a point near k = (0.16, 0.01, 0.46), is forbidden or nearly so: its Kane energy 2|p|²/m is under 0.01 eV. The first transition at that point whose mean Kane energy is 1 eV or more lies 1.61 eV higher.", "Direct absorption that is under 1 per μm, but can still matter in a thick piece, begins at the least direct gap of 3.18 eV.", "Some polarisation reaches 1 per μm at 3.23 eV, and at 4.32 eV all of them do, a spread of 1.09 eV. The first polarisation lies at 13° from b and the last at 42° from b, 52° apart. In between, the strongest absorption falls back to 0.55 per μm, at 4.22 eV.", "Up to 10 eV, the mean ε₂, smoothed by 0.1 eV, has 5 peaks, of which the lowest in energy and the most prominent are 3.6 at 4.8 eV, 1.9 at 5.8 eV, 3.0 at 6.5 eV and 2.6 at 8.3 eV.", "Sunlight (AM1.5G) offers 1.3 mA/cm² above the band gap of 3.12 eV, of which a film 500 nm thick on a mirror, with no reflection at its front, absorbs 0.6 by direct transitions. With only the radiative loss of a perfect absorber with that gap, a film's efficiency would be 1.5%.", "The remaining notes are on the crystal's structure and ground state.", "Its volume ends 6% smaller than in the measured structure from which it began. The calculation leaves out thermal and zero-point expansion."]}, "run_times": {"this_property": ["HSE06 single point with band energies (52 atoms, 24 k-points, bands at 6 k-points): 32 s on 32 vCPUs (Intel Xeon).", "r²SCAN+rVV10 single point with independent-particle optics (52 atoms, 45 k-points, 197 bands, k·p interpolation between the k-points): 48 s on 16 vCPUs (Intel Xeon).", "r²SCAN+rVV10 single point with independent-particle optics (52 atoms, 45 k-points, 1 k-point for the optics, 67 empty bands): 36 s on 16 vCPUs (Intel Xeon).", "Together these used 39 vCPU-minutes."]}}